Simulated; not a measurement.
{"formula": "Cu3V2O8", "space_group": "P-1", "property": "electric field gradients and quadrupole couplings", "method": {"name": "r²SCAN", "program": "dft", "known_error": "In our tests on 74 crystals, none a known magnet or with a U, 83 quadrupole couplings lay typically 10% from the measured ones, but small ones can be far off, and in four salts with nearly degenerate d orbitals Fe's Mössbauer splittings were mostly 1.6 to 3 times too large."}, "notes": ["The gradients are for atoms at rest. Vzz is the tensor's principal value of largest size. A coupling is the size of eQVzz/h, for the isotope's tabulated quadrupole moment Q (Stone, IAEA, INDC(NDS)-0833, 2021). A site's number counts its element's sites in the structure's order.", "The gradients are those of the magnetic state, whose order, uneven filling of the orbitals or slight distortion can give a site a gradient or an asymmetry that the structure's symmetry forbids. Where it makes a site's atoms differ, the largest is given. An NQR line leaves out the hyperfine field of that order, which would split it.", "The remaining notes are on the crystal's structure and ground state.", "r²SCAN can choose the wrong magnetic order, or give one to a crystal that really has none."], "caution": "The crystal's structure or ground state is in some doubt; see the notes after the results.", "structure": {"cell": {"a": 5.078, "b": 5.416, "c": 6.501, "alpha": 69.47, "beta": 87.89, "gamma": 68.83}, "sites": [["Cu", "1a", 0, 0, 0], ["Cu", "2i", 0.2638, 0.1873, 0.3289], ["V", "2i", 0.3667, 0.3421, 0.7853], ["O", "2i", 0.1373, 0.6696, 0.6519], ["O", "2i", 0.2282, 0.1975, 0.0325], ["O", "2i", 0.3105, 0.6444, 0.167], ["O", "2i", 0.3796, 0.1396, 0.6221]], "relaxed_in": "r²SCAN", "starting_structure": "a measured one from the Crystallography Open Database"}, "values": {"sites": {"Cu1": {"Vzz_1e21_V_per_m2": -6.78, "asymmetry": 0.12, "Vzz_axis": "at 89° to its shortest bond (to O)", "isotope": "63Cu", "quadrupole_coupling_size_MHz": 36.1, "highest_NQR_line_MHz": 18.1}, "Cu2": {"Vzz_1e21_V_per_m2": -13.2, "asymmetry": 0.51, "Vzz_axis": "at 70° to its shortest bond (to O)", "isotope": "63Cu", "quadrupole_coupling_size_MHz": 70.1, "highest_NQR_line_MHz": 36.6}, "V": {"Vzz_1e21_V_per_m2": -2.02, "asymmetry": 0.31, "isotope": "51V", "quadrupole_coupling_size_MHz": 2.54, "highest_NQR_line_MHz": 0.538}, "O1": {"Vzz_1e21_V_per_m2": 3.29, "asymmetry": 0.22, "isotope": "17O", "quadrupole_coupling_size_MHz": 2.03, "highest_NQR_line_MHz": 0.604}, "O2": {"Vzz_1e21_V_per_m2": -7.24, "asymmetry": 0.14, "isotope": "17O", "quadrupole_coupling_size_MHz": 4.48, "highest_NQR_line_MHz": 1.34}, "O3": {"Vzz_1e21_V_per_m2": 4.07, "asymmetry": 0.39, "isotope": "17O", "quadrupole_coupling_size_MHz": 2.52, "highest_NQR_line_MHz": 0.736}, "O4": {"Vzz_1e21_V_per_m2": -3.95, "asymmetry": 0.4, "isotope": "17O", "quadrupole_coupling_size_MHz": 2.44, "highest_NQR_line_MHz": 0.712}}}, "ground_state": {"method": "r²SCAN", "program": "dft", "energy_above_hull_meV_per_atom": 7, "magnetic_order": "antiferromagnetic"}, "notes_on_the_results": {"notes": ["By Löwdin's projections, Cu1's d orbitals hold 9.28 electrons, and dxy + dx²−y² − (dxz + dyz)/2 − dz² is −0.57, with z along the axis of Vzz; Cu2's d orbitals hold 9.24 electrons, and dxy + dx²−y² − (dxz + dyz)/2 − dz² is −0.61, with z along the axis of Vzz. These counts move charge from anions to cations, so they compare only between sites with like neighbours, and to about 0.03 electron. A positive imbalance makes Vzz more positive, but uneven p orbitals, which aren't counted, often outweigh it.", "The remaining notes are on the crystal's structure and ground state.", "Another structure of this formula, a measured one (COD 9015127) in space group P2_1/c, lies 5 meV per atom below the crystal.", "Without a U, the gap in r²SCAN of a compound with moments on an open d shell can be several times too narrow."]}, "run_times": {"this_property": ["r²SCAN single point with electric field gradients (26 atoms, 140 k-points, spin-polarised): 34 s on 16 vCPUs (AMD EPYC).", "r²SCAN single point (26 atoms, 140 k-points, spin-polarised): 71 s on 16 vCPUs (Intel Xeon).", "Together these used 28 vCPU-minutes."]}}